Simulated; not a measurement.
{"property": "core-level binding energies and their shifts (XPS)", "surface": "bare Ru(0001)", "species": "GeH4 (germane), after a reaction on the surface. It is split into GeH (bonded to the surface's Ru) and 3 × H (bonded to the surface's Ru). Within the adsorbate 3 Ge–H bonds opened.", "structure_from": "r²SCAN+rVV10 in our DFT code relaxed it, after a search with a learned potential. That search was for the whole adsorbate and met this product on the way, so other products may lie lower, and the barrier to it wasn't calculated. In that functional it lies at -4.09 eV from the clean slab and the free adsorbate.", "series": ["Core levels of the products of the adsorption of the hydrides of Ge, As, Se and Br on bare Ru(0001), changing the element", "Core levels of the products of the adsorption of the compounds MH4 on bare Ru(0001), changing the central atom M", "Core levels of the products of the adsorption of GeH4 on the close-packed faces of bare metals, changing the metal", "Core levels of the products of the adsorption of GeH4 on the metals, nitrides and oxides that meet in selective deposition, changing the surface", "Core levels of the products of the adsorption of GeH4 on Ru(0001), changing how the surface is ended"], "slab": "The slab was cut from the bulk crystal, with 4 atomic layers. The lowest 2 are held at the bulk's places. Here its cell has 64 Ru, Ge and 4 H in all, on 1.01 nm², which makes 0.99 of the added species per nm².", "definition": "A binding energy is the energy that takes one electron out of that atom's core shell, with the other electrons relaxed and the nuclei held, as in the main line of an X-ray photoelectron spectrum (XPS). It counts from the Fermi level. For a shift from a gas, the clean face's work function is added. A shift is this line less the other, so that a positive one is a higher binding energy. Its initial-state part is the change in the depth of the shell's Kohn–Sham level without a hole, and its final-state part is the rest, which is negative where the hole is better screened. Satellites, multiplets and vibrations are left out.", "method": "Plane-wave PAW DFT in VASP 6.6.1, in r²SCAN, RPBE and PBEsol, all on that one structure, with a cutoff of 450 eV, real-space projectors, Gaussian smearing of 0.15 eV, a shifted 3×3 mesh, and the Coulomb kernel cut off across the vacuum. The PAW files are Ru, Ge_d and H. Each energy is the difference of two self-consistent total energies, with and without the hole (ΔSCF). The hole is spherical and has no spin, and the rest of the core is frozen. The runs have no spin. The electron goes to the Fermi level. Our own classical correction, for a charge and its mirror image with the calculated dipole, takes out the repulsion of the hole's periodic images. Ge's 3d shell is in the valence, so a hole in its 3p shell stands in for one in 3d. Charges are Bader's, from critic2, and count the hole's own. They're only a rough guide to a shift, since a hole makes its atom's basin swell, and the border between two atoms of one element moves easily. So a species' gain of Bader electrons overstates what the hole draws from the slab, most of all where its atom is bonded to the surface. A bond here is a distance within about 0.4 Å of the sum of two covalent radii.", "scale": "The calculation gives only differences, so each functional is made to match one measured line of each element, which no shift depends on: Ge 3d5/2 at 36.85 eV in GeH4 gas (our estimate from the unresolved doublet's 36.9 eV in Perry and Jolly, 1973, on a later calibration); Ru 3d5/2 at 280 eV from the Fermi level in ruthenium (as given by the X-Ray Data Booklet).", "known_errors": "Our lab check was on faces of metals, clean and with atoms or small molecules. r²SCAN missed 19 measured shifts of the substrate's own top atoms by 0.07 eV on average, or 20% of their mean size (RPBE by 0.06 eV and PBEsol by 0.06 eV), and by 0.1 at most, and had the right sign in 15 of the 15 of 0.2 eV or more. It missed 34 binding energies by 0.20 eV on average, or 0.05% (RPBE by 0.26 eV and PBEsol by 0.27 eV), and by 0.7 at most. In a change of those from one species or surface to another it missed by 0.29 eV, or 23% of the changes' mean size. That met our own marks. It had no case like this one, with such a species on this sort of substrate, so these values' errors may be larger. On the molecules by which we chose the PAW files, r²SCAN's shifts differed on average from those of all-electron PySCF, whose whole core relaxes, by 0.04 eV for Ge (1%; 5 molecules; 0.10 eV in the final-state part alone) and 0.34 eV for Ru (5%; 3 molecules; 0.07 eV in the final-state part alone). In tests on Al, Cu or Ru, a line moved by 0.02 eV on average and 0.07 at most with the holes twice as far apart, at the same coverage (6 holes, in PBEsol); by 0.01 eV on average and 0.02 at most with a finer k-mesh (6 holes, in PBEsol); by 0.04 eV on average and 0.14 at most with a cutoff of 600 eV and exact projectors (6 holes, in r²SCAN). At the top of a tall species the holes' distance moved one by 0.11 eV. No thicker slab of a metal was tested. No shift of a surface species from a free molecule was checked against measurements, and such a one also has the error of the face's vacuum level. The lines are for this coverage, and include the field of the species in the other cells. In three PBEsol tests outside metals, a quarter of the coverage moved a line by 0.14 to 0.37 eV, or 14 to 27% of the species' change to the vacuum level. A line also depends on its structure: bonds 0.02 Å shorter moved one molecule's Hf 4f by 0.22 eV.", "substrate": {"about": "Its own lines are of a hole in a supercell of 96 atoms of the bulk crystal, at the slab's calculated lattice. The scales' crystals have lattices of their own, so even a pure metal's line can differ a little from the one that sets its scale.", "binding_energy_eV": {"Ru 3d5/2": {"r²SCAN": 279.99, "RPBE": 280.0, "PBEsol": 279.99}}, "clean_face's_work_function_eV": {"r²SCAN": 5.05, "RPBE": 4.87, "PBEsol": 5.17}, "work_function_with_the_species_in_r²SCAN_eV": 4.84}, "lines": [{"line": "Ge 3d5/2", "atom": "Ge1", "which_is": "Ge in GeH, bonded to H, and to 3 Ru of the surface", "atoms_like_it_with_itself": 1, "bond_lengths_ang": {"H": [1.53], "surface Ru": [2.43, 2.43, 2.43]}, "height_over_the_clean_face's_outermost_heavy_atom_ang": 1.9, "binding_energy_eV": {"r²SCAN": 28.63, "RPBE": 28.79, "PBEsol": 28.8}, "shifts": [{"from": "free GeH4's Ge bonded to 4 H", "eV": {"r²SCAN": -3.17, "RPBE": -3.19, "PBEsol": -2.88}, "initial-state_part_in_r²SCAN_eV": 0.75, "final-state_part_in_r²SCAN_eV": -3.92}], "in_r²SCAN": {"bader_charge_without_and_with_the_hole_e": [0.48, 0.17], "species'_gain_of_bader_electrons_with_the_hole": 1.22, "correction_for_the_hole's_images_already_included_eV": 0.0}}, {"line": "Ru 3d5/2", "atom": "Ru2", "which_is": "surface Ru bonded to H and 9 Ru, and to Ge of the species", "atoms_like_it_with_itself": 3, "bond_lengths_ang": {"H": [1.8], "Ru": "2.62 to 2.79", "species Ge": [2.43]}, "height_over_the_clean_face's_outermost_heavy_atom_ang": 0.1, "binding_energy_eV": {"r²SCAN": 279.66, "RPBE": 279.67, "PBEsol": 279.66}, "shifts": [{"from": "the substrate's own line", "eV": {"r²SCAN": -0.33, "RPBE": -0.33, "PBEsol": -0.33}, "initial-state_part_in_r²SCAN_eV": -0.32, "final-state_part_in_r²SCAN_eV": -0.01}], "in_r²SCAN": {"bader_charge_without_and_with_the_hole_e": [-0.06, -0.35], "correction_for_the_hole's_images_already_included_eV": 0.0}}, {"line": "Ru 3d5/2", "atom": "Ru3", "which_is": "surface Ru bonded to H and 9 Ru", "atoms_like_it_with_itself": 6, "bond_lengths_ang": {"H": [1.95], "Ru": "2.58 to 2.72"}, "height_over_the_clean_face's_outermost_heavy_atom_ang": 0.0, "binding_energy_eV": {"r²SCAN": 279.7, "RPBE": 279.7, "PBEsol": 279.71}, "shifts": [{"from": "the substrate's own line", "eV": {"r²SCAN": -0.3, "RPBE": -0.29, "PBEsol": -0.28}, "initial-state_part_in_r²SCAN_eV": -0.22, "final-state_part_in_r²SCAN_eV": -0.08}], "in_r²SCAN": {"bader_charge_without_and_with_the_hole_e": [0.02, -0.26], "correction_for_the_hole's_images_already_included_eV": 0.0}}], "agreement_of_the_functionals": {"shifts_whose_sign_they_agree_on": 3, "shifts_whose_sign_they_disagree_on": 0, "their_mean_span": "0.11 eV, or 9% of the shifts' mean size"}, "clean_face's_top_atoms'_binding_energies_in_r²SCAN_eV": ["Ru bonded to 9 Ru, 0.0 Å deep: 279.65", "Ru bonded to 12 Ru, 2.0 Å deep: 280.16"], "structure": {"about": "In Å, with z along the outward normal. The atoms with lines are numbered, and the rest of the species and the slab's nearest atoms follow.", "cell_ang": [[10.788, 0.0, 0.0], [-5.394, 9.343, 0.0], [0.0, 0.0, 20.0]], "atoms": ["Ge1 0.00 0.00 0.00", "Ru2 1.40 -0.81 -1.81", "Ru3 4.07 -0.78 -1.87", "H 0.00 0.00 1.53", "H 2.66 -1.53 -0.76", "Ru -1.40 -0.81 -1.81", "Ru 0.00 1.62 -1.81", "Ru 5.40 0.00 -3.94", "Ru 4.04 -2.33 -3.94", "Ru 2.70 0.00 -3.93", "Ru 1.35 -2.34 -3.93", "Ru 6.72 -0.78 -1.87", "Ru 2.71 -3.13 -1.87", "Ru 0.00 0.00 -3.95", "Ru 5.39 1.55 -1.89", "Ru 5.39 -3.11 -1.89", "Ru 2.72 1.57 -1.89", "Ru 0.00 -3.15 -1.89", "H -0.01 3.08 -0.76", "H -2.67 -1.54 -0.76"]}, "run_times": ["the ground state of a slab in VASP, in PBEsol and then RPBE and then r²SCAN (69 atoms): 887 s on 16 vCPUs (AMD EPYC).", "a core hole of a slab in VASP, in PBEsol and then RPBE and then r²SCAN, 3 runs (69 atoms): 1,070 to 2,315 s each on 16 vCPUs (AMD EPYC, Intel Xeon)."]}